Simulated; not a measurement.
{"formula": "MgZr3N", "space_group": "C2/m", "property": "plasma frequency and Fermi velocity", "method": {"name": "r²SCAN", "program": "The DFT code and BoltzTraP2 26.3.1", "known_error": "In our tests on 28 metals, its plasma frequencies missed the measured ones by 13% in the median and were mostly too high, most of all in the magnets Fe and FeSn, at 1.7 and 2.6 times the measured."}, "notes": ["The sums over the Fermi surface are at 300 K, without spin–orbit coupling. The plasma frequency is Drude's, unscreened. All electrons are taken to have one mean free path λ, which isn't calculated. Correlations that make electrons heavier are left out."], "caution": "Some of these results are doubtful; see the notes after them.", "structure": {"cell": {"a": 10.58, "b": 4.708, "c": 8.161, "beta": 113.34}, "sites": [["Mg", "4i", 0.1108, 0, 0.4404], ["Zr", "4i", 0.1439, 0, 0.9358], ["Zr", "4i", 0.353, 0, 0.3276], ["Zr", "4i", 0.3928, 0, 0.8088], ["N", "4i", 0.3789, 0, 0.0742]], "relaxed_in": "r²SCAN", "starting_structure": "a calculated one from the Alexandria database"}, "values": {"plasma_frequency_eV": 2.11, "rms_fermi_velocity_1e5_m_per_s": 2.36, "resistivity_times_mean_free_path_1e-16_ohm_m2": 28.6, "lowest_plasma_frequency_eV": 1.81, "highest_plasma_frequency_eV": 2.47, "resistivity_times_mean_free_path_along_best_axis_1e-16_ohm_m2": 22.7, "resistivity_times_mean_free_path_along_worst_axis_1e-16_ohm_m2": 36.3}, "ground_state": {"method": "r²SCAN", "program": "dft", "energy_above_hull_meV_per_atom": 64, "magnetic_order": "none"}, "notes_on_the_results": {"notes": ["The plasma frequency is 2.47 eV at 7° from c, 2.00 at 7° from the normal to the bc plane and 1.81 along b, with a root mean square of 2.11. On their own k-mesh, these sums have 0.57 states per eV and atom at the Fermi level.", "The resistivity times λ is 22.7 × 10⁻¹⁶ Ω m² at 4° from c, 30.2 at 4° from the normal to the bc plane and 36.3 along b, with a harmonic mean of 28.6.", "A check of the slopes at some points suggests that the interpolation makes the plasma frequency about 3% too low.", "The remaining notes are on the crystal's structure and ground state.", "Another structure of this formula, one built by analogy with a form of Zr₃ZnN, in space group Cmcm, lies 30 meV per atom below the crystal."]}, "run_times": {"this_property": ["r²SCAN single point with band energies, 20 runs (10 atoms, 240 k-points): from 9 s (bands at 113 k-points) to 45 s (bands at 2,155 k-points) on 16 vCPUs (AMD EPYC), summing to 9.2 min.", "BoltzTraP2, band interpolation and Boltzmann transport, 4 runs (10 atoms, 5 bands): from 5 s (113 irreducible k-points) to 42 s (2,431 irreducible k-points) on 4 vCPUs (AMD EPYC), summing to 60 s.", "BoltzTraP2, band interpolation and Boltzmann transport, 2 runs (10 atoms, 5 bands): 2.1 min (6,463 irreducible k-points) and 10 min (14,054 irreducible k-points) on 32 vCPUs.", "Together these used 9.1 vCPU-hours."]}}